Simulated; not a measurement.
{"formula": "Ag2PbGeS4", "space_group": "Ama2", "property": "elastic stiffness", "method": {"name": "r²SCAN, from the stresses under small strains with the atoms relaxed, at 0 K", "program": "dft", "known_error": "In our tests of r²SCAN on semiconductors and insulators without moments, the bulk modulus was typically 6% from the measured one (167 crystals), and the shear modulus 4%, mostly too high (57)."}, "notes": ["The values leave out spin–orbit coupling.", "The remaining notes are on the crystal's structure and ground state.", "r²SCAN puts Cu's and Ag's filled d levels too high, so such a compound's gap is typically 0.6 to 1.1 eV too narrow, and can close.", "With spin–orbit coupling a gap in r²SCAN is usually too narrow, so it needn't be nearer the real one than the gap without."], "caution": "Some of these results are doubtful; see the notes after them.", "values": {"bulk_modulus_GPa": null, "shear_modulus_GPa": null, "young_modulus_GPa": null, "poisson_ratio": null, "elastically_stable": null, "elastic_constants_GPa": null, "density_g_per_cm3": 5.68}, "structure": {"cell": {"a": 10.184, "b": 10.399, "c": 6.887}, "sites": [["Ag", "8c", 0.099, 0.117, 0], ["Pb", "4a", 0, 0, 0.484], ["Ge", "4b", 0.25, 0.2986, 0.4461], ["S", "4b", 0.25, 0.1172, 0.6148], ["S", "4b", 0.25, 0.4599, 0.6574], ["S", "8c", 0.0692, 0.3025, 0.2628]], "relaxed_in": "r²SCAN", "starting_structure": "a calculated one from the Materials Project"}, "ground_state": {"method": "r²SCAN", "program": "dft", "energy_above_hull_meV_per_atom": 0, "magnetic_order": "none"}, "notes_on_the_results": {"notes": ["A strain of about 1% moves atoms by up to 0.52 Å, too far for the stresses to be taken as linear in it, so there are no reliable elastic constants. The crystal is very soft along that motion, or unstable. Atoms of the site Ag move furthest, one of them roughly along [1−11], under the strain ε₃ = −1%, ε₆ = +1.5% (x along a and y in the plane of a and b).", "A linear fit to the stresses all the same gives, in GPa, C₁₁ = 78.6, C₁₂ = 23.4, C₁₃ = 34.8, C₂₂ = 55.1, C₂₃ = 26.9, C₃₃ = 43.1, C₄₄ = 18.5, C₅₅ = 11.9, C₆₆ = 10.7 (atoms relaxed under strains of about 1%, x along a and y in the plane of a and b). Hill's mean of those gives a bulk modulus of 37.5 GPa and a shear modulus of 13.5 GPa. These numbers may be far off, and don't count as results."]}, "run_times": {"this_property": ["r²SCAN relaxation in a fixed cell for the elastic constants, 6 runs (16 atoms, 48 k-points): from 29 s (5 steps) to 58 s (12 steps) on 16 vCPUs (AMD EPYC), summing to 4.0 min."]}}